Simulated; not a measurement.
{"formula": "CrSnGeO6", "space_group": "P4_2nm", "property": "orbital make-up of the electronic states", "method": {"name": "r²SCAN+U (U = 1 eV on Cr), with Löwdin's projections of the states", "program": "our DFT code", "known_error": "In our tests on eleven compounds of Cr to Ni, VASP's U, which acts on other orbitals than our DFT code's, gave the d states 1 to 9 points more of the valence edge, in one made the lowest empty state another band's, and moved the d states' centre up by up to 0.4 eV and the anion's p down by up to 0.6 in the five where those were compared, while another choice of orbitals often changes a share by 10 to 60% of itself."}, "notes": ["Our DFT code projects the states on free atoms' orbitals, made orthogonal by Löwdin's method, and our own script averages over energy, so counts and shares are approximate.", "A shell's centre is the mean energy of the middle 80% of its filled states, over all its element's atoms, and its marks are the means around their 10% and 90% points. Its count includes its share of the bonds, so a formally empty shell has one too.", "What a shell has below the lowest energy that is counted, as in the 2s bands of N, O and F, is left out, so its count can be short.", "Energies are from the valence-band top, and states are counted down to −12 eV, or −17 for Sn 5s and Ge 4s. A shell may have gaps between its marks, so its centre is a mean and needn't be a level. Weight in a distant band can pull a mark far out, and the centre too.", "The U lowers the filled states of the shell that it acts on and raises the empty ones, so these figures depend on its size.", "The shares of the highest filled and the lowest empty state are means over any states that are degenerate with them. Those within 0.3 eV can differ, since a flatter band nearby can outweigh that state.", "The rest of the states lies in shells that aren't named, such as most elements' outer s, or in no orbital, as between the atoms. Most metals' empty p shells aren't projected on, so their neighbours' counts and shares take in part of that weight.", "These states are calculated without spin–orbit coupling, which would split Sn 5p.", "The remaining notes are on the crystal's structure and ground state.", "r²SCAN+U can choose the wrong magnetic order, or give one to a crystal that really has none."], "caution": "The crystal's structure or ground state is in some doubt; see the notes after the results.", "structure": {"cell": {"a": 4.521, "c": 9.034}, "sites": [["Cr", "2a", 0, 0, 0], ["Sn", "2a", 0, 0, 0.3318], ["Ge", "2a", 0, 0, 0.6669], ["O", "4c", 0.1833, 0.1833, 0.8306], ["O", "4c", 0.2022, 0.2022, 0.5091], ["O", "4c", 0.2043, 0.2043, 0.1575]], "relaxed_in": "r²SCAN+U (U = 1 eV on Cr)", "starting_structure": "a calculated one from the Alexandria database"}, "values": {"filled_shells": {"Cr 3d": {"electrons_per_atom": 3.9, "centre_eV": -3.17, "lower_mark_eV": -6.0, "upper_mark_eV": -0.7}, "Sn 5s": {"electrons_per_atom": 0.6, "centre_eV": -7.05, "lower_mark_eV": -8.7, "upper_mark_eV": -3.7}, "Sn 5p": {"electrons_per_atom": 0.9, "centre_eV": -4.63, "lower_mark_eV": -6.6, "upper_mark_eV": -2.2}, "Ge 4s": {"electrons_per_atom": 0.6, "centre_eV": -8.23, "lower_mark_eV": -8.9, "upper_mark_eV": -5.3}, "Ge 4p": {"electrons_per_atom": 0.9, "centre_eV": -5.17, "lower_mark_eV": -6.7, "upper_mark_eV": -2.9}, "O 2p": {"electrons_per_atom": 5.0, "centre_eV": -3.2, "lower_mark_eV": -6.5, "upper_mark_eV": -1.0}}, "shares_within_0.3_eV_of_the_valence_band_top_percent": {"O 2p": 61, "Cr 3d": 36, "Sn 5p": 1, "Ge 4p": 1, "the rest": 3}, "shares_within_0.3_eV_of_the_conduction_band_bottom_percent": {"Cr 3d": 59, "O 2p": 36, "Sn 5p": 1, "the rest": 4}, "shares_of_the_highest_filled_state_percent": {"O 2p": 59, "Cr 3d": 38, "the rest": 2}, "shares_of_the_lowest_empty_state_percent": {"Cr 3d": 61, "O 2p": 34, "the rest": 5}, "other_spins_edge_below_the_valence_band_top_eV": 0.22, "other_spins_edge_above_the_conduction_band_bottom_eV": 1.87, "top_and_bottom_have_opposite_spins": false}, "ground_state": {"method": "r²SCAN+U", "program": "our DFT code", "energy_above_hull_meV_per_atom": 61, "magnetic_order": "ferromagnetic", "kind_of_order_is_decided_in_this_method": false}, "notes_on_the_results": {"notes": ["The remaining notes are on the crystal's structure and ground state.", "The magnetic order is undecided, since the lowest states are too close to rank with confidence.", "The gap depends on the order: in r²SCAN+U and on the same k-points, another state, with opposed spins and no net moment, has a gap that is 0.25 eV wider.", "The electrons with a U may settle in several states, and this is the lowest that a search found in this cell.", "In our tests on oxides of tetravalent or pentavalent Cr, so narrow a gap in r²SCAN with a U was typically a quarter of HSE06's. So it may be several times too narrow, though the only one that we could set against measurement was too wide."]}, "run_times": {"this_property": ["Our DFT code, r²SCAN+U single point with density of states (18 atoms, 196 k-points, 864-point k-mesh for the density of states, spin-polarised): 57 s on 16 vCPUs (AMD EPYC)."]}}